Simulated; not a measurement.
{"formula": "LaRhGa5", "space_group": "P4/mmm", "property": "optical response and colour of a metal", "method": {"name": "r²SCAN", "program": "dft", "known_error": "In our tests on 21 metals, its reflectance near 633 nm missed the measured one by 4 percentage points in the median, but by 19 to 28 in copper, TiN and AuAl₂, and in an earlier test by 38 in VN."}, "notes": ["The spectrum is that of independent particles, without local fields or spin–orbit coupling. The free electrons' damping isn't calculated, but taken as 0.1 eV. The transitions between bands are smeared by 0.1 eV, and their lifetimes, which would smooth peaks and dips, are left out.", "A reflectance is a flat surface's at normal incidence, and the colour is that of its mirror reflection in daylight. They and ε are means over polarisations. The film is free-standing and has that mean ε, and the sunlight is AM1.5G. The sphere is far smaller than the wavelength, and a value for a range is a mean over photon energy.", "r²SCAN misplaces the f levels of La, so the transitions from or to them are unreliable.", "The lowest plasmon is taken as the first energy at which ε₁ rises through zero with an ε₂ under 2, or under 5 if that zero is sharp. The strongest peak of energy loss can lie far higher. Over 8 eV ε₁ often grazes zero, so the plasmon can be many eV wide, and another zero could have counted. Its energy hasn't been tested against measurement."], "values": {"unscreened_plasma_energy_of_free_electrons_eV": 5.02, "least_unscreened_plasma_energy_over_polarisations_eV": 4.19, "polarisation_of_plasmon_and_onset": "across c", "lowest_plasmon_eV": 13.71, "interband_onset_eV": null, "reflectance_percent": {"450 nm": 57, "550 nm": 61, "633 nm": 61, "650 nm": 61}, "permittivity_at_633_nm": {"ε1": -2.6, "ε2": 24}, "interband_ε2": {"0.5 eV": 43, "0.75 eV": 36, "1 eV": 31, "1.25 eV": 29, "1.5 eV": 27, "2 eV": 23, "3 eV": 13, "5 eV": 8.3}, "plasmonic_quality_−ε1/ε2_at_633_nm": 0.11, "colour_CIELAB": {"L*": 82, "a*": -2, "b*": 3, "C*": 3}, "sunlight_absorbed_by_an_opaque_piece_percent": 38, "daylight_through_a_10_nm_film_percent": 19, "width_of_hyperbolic_range_eV": 0.0, "absorption_of_a_small_sphere_in_water_um2_per_um3": {"400 to 700 nm": 15, "700 to 1350 nm": 4.7}, "mean_interband_ε2_from_800_to_2500_nm": 32}, "structure": {"cell": {"a": 4.398, "c": 7.03}, "sites": [["La", "1a", 0, 0, 0], ["Rh", "1b", 0, 0, 0.5], ["Ga", "1c", 0.5, 0.5, 0], ["Ga", "4i", 0, 0.5, 0.3133]], "relaxed_in": "r²SCAN", "starting_structure": "a calculated one from the Open Quantum Materials Database"}, "ground_state": {"method": "r²SCAN", "program": "dft", "energy_above_hull_meV_per_atom": 73, "magnetic_order": "none"}, "notes_on_the_results": {"notes": ["The free electrons' plasma energy is 5.02 eV (5.4 across c and 4.2 along c). The plasmon is given for light polarised across c, where the crystal conducts best. That polarisation's ε₁ first rises through zero at 4.73 eV, but with an ε₂ of 8.0 that is too damped to count as a plasmon. The lowest zero that is sharp, or has little loss, is the plasmon at 13.71 eV.", "For light polarised across c, the ε₂ of the transitions between bands is already over 1 at 0.3 eV, the lowest energy that is looked at, so no onset is given. A clear window, in which it stays under 1 just above the plasmon, is looked for only where the plasmon lies under 5 eV.", "At 633 nm, by axis, ε is −8.1 + 22i across c and 8.5 + 29i along c. Depending on the polarisation, it reflects 63% across c and 56% along c, a contrast of 7 points.", "The absorption of a small sphere of it in water has no strong, clear peak between 0.5 and 5 eV, but rises to 63 μm² per μm³ by 5 eV. The sphere's plasmon needs ε₁ near −3.5 and a small ε₂.", "From 0.99 eV to 2.41 eV, ε₁ is negative for one polarisation and positive for another, and that is the widest of several such stretches. But to count as hyperbolic it has to be larger in size than ε₂ in both, and no such range is 0.05 eV wide. Within that stretch it comes nearest at 1.89 eV, where ε is −7.8 + 24i across c and 9.5 + 29i along c."]}, "run_times": {"this_property": ["r²SCAN single point with independent-particle optics (7 atoms, 432 k-points, 105 bands, k·p interpolation between the k-points): 70 s on 4 vCPUs (AMD EPYC)."]}}